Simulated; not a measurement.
{"formula": "Ba2Ca(PO4)2", "space_group": "C2/m", "property": "Bader charges", "method": {"name": "r²SCAN, with Bader's analysis of the density", "program": "our DFT code", "known_error": "In our tests on over 100 crystals, our DFT code's and VASP's mean charges of an element differed by 0.01 e in the median, and by about 0.3 e at most, in perchlorates, where our DFT code's match a calculation with all the electrons."}, "notes": ["A Bader charge is not an oxidation state: in a salt it's usually smaller, and in an alloy it also counts how the atoms share the space.", "Our own script averages the atoms' charges, and gives any maximum of the density on a bond between two like atoms of a non-metal or metalloid to those atoms.", "The remaining notes are on the crystal's structure and ground state.", "The gap in r²SCAN is typically 20 to 30% too narrow, by our tests."], "values": {"mean_charges_e": {"Ba": 1.67, "Ca": 1.66, "P": 3.85, "O": -1.59}, "mean_basin_volumes_Å3": {"Ba": 24.9, "Ca": 14.0, "P": 2.8, "O": 17.4}}, "structure": {"cell": {"a": 12.39, "b": 5.45, "c": 6.821, "beta": 104.79}, "sites": [["Ba", "4i", 0.3267, 0, 0.287], ["Ca", "2a", 0, 0, 0], ["P", "4i", 0.3517, 0, 0.7916], ["O", "4i", 0.2373, 0, 0.6348], ["O", "4i", 0.4473, 0, 0.6856], ["O", "8j", 0.141, 0.2702, 0.0716]], "relaxed_in": "r²SCAN", "starting_structure": "a calculated one, made by putting other elements into a structure from the Materials Project or the Crystallography Open Database and relaxing it with the learned potential PET-OMat"}, "ground_state": {"method": "r²SCAN", "program": "our DFT code", "energy_above_hull_meV_per_atom": 60, "magnetic_order": "none"}, "notes_on_the_results": {"notes": ["The basins leave out 6% of the cell, where the density is under 0.001 electrons per bohr³."]}, "run_times": {"this_property": ["Our DFT code, r²SCAN single point with Bader charges (13 atoms, 192 k-points): 25 s on 4 vCPUs (AMD EPYC)."]}}